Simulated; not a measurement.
{"formula": "Na3LiPu2Te6", "space_group": "C2/m", "property": "relaxed structure and formation energy", "method": {"name": "r²SCAN+rVV10", "program": "dft", "known_error": "On compounds of Pa to Cm in our tests, with or without rVV10, it missed over 50 measured formation enthalpies by 0.07 to 0.08 eV per atom and 147 volumes by 2.2% on average."}, "notes": ["A learned potential took the relaxation's first steps, and DFT finished it. No distortion of lower symmetry was looked for, except any that an order of spins or orbitals brings, so the crystal may be unstable against one.", "The values with spin–orbit coupling rest on a further run, with no atom moved and the spins started along c. All the others leave it out. With Pa to Cm we haven't tested the coupling's effect on the formation energy against measurement, and it can differ much between functionals and between programs.", "The hull is built from a list of measured and predicted phases of these elements, in the same method. Most of those were relaxed by a learned potential and then loosely by DFT, which in a few left the potential's cell as it was.", "In our tests the cohesive energies of Th to Cm missed by up to 1 eV per atom.", "The density takes Pu's mass number as 244.", "A label such as Na1 counts that element's sites, in the structure's order.", "The formation energy is relative to bcc Na, bcc Li, distorted δ-Pu (not its usual form, antiferromagnetic in r²SCAN+rVV10, unlike the real metal) and trigonal Te.", "Our list of phases has no other structure of this formula, so none was compared.", "A partly filled 5f shell has several states in r²SCAN, and a calculation can end in one that is up to 0.1 eV per atom above the lowest, with another gap and another ranking of the magnetic orders.", "The moments on plutonium are the spins alone, without the orbital moment, which opposes the spin and is usually as large or larger. The real moments on plutonium, and their order, may be quite different, or they may vanish. With five 5f electrons plutonium's real moment is about 1 μB at most, and with six it is zero, so a larger spin here doesn't mean a larger real moment.", "Plutonium has no stable isotope, so this crystal is radioactive.", "Its gap is called direct or indirect in the zone of the magnetic cell, which is twice as large as the crystal's primitive cell and folds its bands.", "Its band edges weren't searched for again with spin–orbit coupling, so its gap with that may be too wide. Its two gaps alone don't show whether spin–orbit coupling has inverted the bands.", "With spin–orbit coupling a gap in r²SCAN+rVV10 is usually too narrow, unless the bands are inverted, so it needn't be nearer the real one than the gap without.", "r²SCAN+rVV10 can choose the wrong magnetic order, or give one to a crystal that really has none."], "caution": "Some of these results are doubtful; see the notes after them.", "structure": {"cell": {"a": 7.732, "b": 13.096, "c": 7.718, "beta": 108.51}, "sites": [["Na", "2a", 0, 0, 0], ["Na", "4g", 0, 0.3348, 0], ["Li", "2d", 0, 0.5, 0.5], ["Pu", "4h", 0, 0.1666, 0.5], ["Te", "4i", 0.2416, 0, 0.7334], ["Te", "8j", 0.2468, 0.3308, 0.7321]], "relaxed_in": "r²SCAN+rVV10", "before_relaxation": {"source": "a calculated one from the Alexandria database", "space_group": "C2/m", "cell": {"a": 7.691, "b": 13.324, "c": 7.82, "beta": 109.09}, "sites": [["Na", "2a", 0, 0, 0], ["Na", "4g", 0, 0.335, 0], ["Li", "2d", 0, 0.5, 0.5], ["Pu", "4h", 0, 0.1668, 0.5], ["Te", "4i", 0.2385, 0, 0.7282], ["Te", "8j", 0.2445, 0.3312, 0.7274]]}}, "values": {"formation_energy_eV_per_atom": -1.147, "energy_above_hull_meV_per_atom": 59, "cohesive_energy_eV_per_atom": 3.44, "band_gap_eV": 0.3, "gap_is_direct": false, "least_direct_gap_eV": 0.31, "density_g_per_cm3": 5.96, "volume_Å3_per_atom": 30.88, "magnetic_order": "antiferromagnetic", "kind_of_order_is_decided_in_this_method": true, "net_moment_μB_per_formula_unit": 0.0, "formation_energy_with_spin_orbit_eV_per_atom": -1.155, "band_gap_with_spin_orbit_eV": 0.19, "dimensions_of_bonding": 3, "is_polar": false, "nearest_neighbours_Å": {"Pu–Te": 3.04, "Li–Te": 3.09, "Na–Te": 3.19}, "neighbours": {"Na1": "6 Te (2 at 3.19 and 4 at 3.23 Å) [NaTe₆ octahedron, angles 87 to 93°]", "Na2": "6 Te (2 at 3.20, 2 at 3.21 and 2 at 3.23 Å) [NaTe₆ octahedron, angles 85 to 95°]", "Li": "6 Te (2 at 3.09 and 4 at 3.10 Å) [LiTe₆ octahedron, angles 87 to 93°]", "Pu": "6 Te (2 at 3.04, 2 at 3.05 and 2 at 3.06 Å) [PuTe₆ octahedron, angles 86 to 93°]", "Te1": "2 Pu at 3.06 Å, 1 Li at 3.09 Å and 3 Na (1 at 3.19 and 2 at 3.21 Å)", "Te2": "2 Pu at 3.04 and 3.05 Å, 1 Li at 3.10 Å and 3 Na (1 at 3.20 and 2 at 3.23 Å)"}, "lowest_mixture_of_other_formulas": [{"formula": "NaPuTe2", "space_group": "R-3m", "share_of_atoms": 0.583, "formation_energy_eV_per_atom": -1.364, "structure_is_from": "Alexandria"}, {"formula": "NaLiTe", "space_group": "Pnma", "share_of_atoms": 0.25, "formation_energy_eV_per_atom": -1.166, "structure_is_from": "the Materials Project"}, {"formula": "NaTe3", "space_group": "P-3c1", "share_of_atoms": 0.083, "formation_energy_eV_per_atom": -0.471, "structure_is_from": "the Materials Project"}, {"formula": "PuTe3", "space_group": "Cmcm", "share_of_atoms": 0.083, "formation_energy_eV_per_atom": -0.963, "structure_is_from": "the Materials Project"}], "energy_above_that_mixture_meV_per_atom": 59}, "notes_on_the_results": {"notes": ["Through its 6 Te, each Na shares edges with 6 Na, 2 Li and 4 Pu, and corners with 2 Li and 4 Pu. Through its 6 Te, Li shares edges with 6 Na and 6 Pu, and corners with 6 Na. Through its 6 Te, Pu shares edges with 6 Na, 3 Li and 3 Pu, and corners with 6 Na.", "In r²SCAN+rVV10, a gap as narrow as this crystal's is often half the real one, or less."]}, "run_times": {"relaxation_and_ground_state": ["The learned potential PET-OMat, first guess at the structure, which DFT may not use (12 atoms): 7 s on 4 vCPUs (AMD EPYC).", "r²SCAN+rVV10 single point, 3 runs (12 atoms, spin-polarised): from 1.8 min to 3.1 min (both of those: 36 k-points, light settings) on 4 vCPUs (Intel Xeon), summing to 7.2 min.", "r²SCAN+rVV10 single point, 16 runs (spin-polarised): from 30 s (12 atoms, 40 k-points, light settings) to 19 min (24 atoms, 72 k-points) on 16 vCPUs (Intel Xeon), summing to 43 min.", "r²SCAN+rVV10 relaxation, 3 runs (spin-polarised): from 4.1 min (12 atoms, 60 k-points, 6 steps) to 7.7 min (24 atoms, 32 k-points, 7 steps) on 16 vCPUs (Intel Xeon), summing to 19 min.", "r²SCAN+rVV10 relaxation (24 atoms, 32 k-points, spin-polarised, 7 steps): 28 min on 32 vCPUs (Intel Xeon).", "r²SCAN+rVV10 relaxation, with its SCF unconverged (24 atoms, 32 k-points, spin-polarised): 6.9 min on 16 vCPUs (Intel Xeon).", "r²SCAN+rVV10 single point with band energies, 3 runs (24 atoms, spin-polarised): from 2.5 min (18 k-points, bands at 14 k-points) to 8.0 min (72 k-points, bands at 87 k-points) on 16 vCPUs (Intel Xeon), summing to 13 min.", "r²SCAN+rVV10+SOC single point with band energies (24 atoms, 18 k-points, bands at 14 k-points): 22 min on 16 vCPUs (Intel Xeon).", "Together these used 43 vCPU-hours."]}}